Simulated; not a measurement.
{"material": "amorphous SiO₂/largely crystalline HfO₂ with an oxide layer of 75% Ag and 25% Sr", "family": "dipole layers between amorphous silica and largely crystalline hafnia", "design": {"dopant": "Ag", "codopant": "Sr", "share": 25}, "added_cations_1e14_per_cm2": {"Ag": 5.44, "Sr": 1.81}, "method": "Learned potentials made this structure. NEP89 quenched the two films, and PET-MAD relaxed them, and then, with every mass set to 25 u, melted the middle of the stack at 5000 K, held it at 3200 K for 4.5 ps, cooled it to 1400 K in 9 ps and then to 100 K, and relaxed it. r²SCAN at 500 eV (PAW, Γ point, dipole correction) then relaxed it for up to 12 steps, towards 0.12 eV/Å. Atoms tagged 0 stayed where the potentials put them, and those tagged 2 moved as one body. The undoped stacks' and crystalline oxides' values were calculated beforehand in the DFT code, with the same PAW files. A threshold shift is the vacuum step of a blank, which is the same stack with a layer of HfO₂, less this stack's.", "check_against_measurements": "This method missed its check: for six elements, differences between mean shifts were 0.32 V off, where 0.25 was allowed and predicting no change gives 0.44. That supports a large change's direction, and not its size. The other quantities are unchecked. No measured shift was compared for Ag. Measured with Sr alone, in other stacks: the most negative of five caps of unknown dose (Kirsch et al., Applied Physics Letters, 2008), whose shifts were 0.25 to 0.6 V in size (Sivasubramani et al., VLSI Symposium 2007).", "limits": "There is no silicon channel, gate metal or fixed charge, and the layer was put at the interface by hand. The potentials have no explicit long-range electrostatics. PET-MAD's energies favour large dipoles more than r²SCAN's do, so it probably exaggerates differences between layers. The slab's free faces can set its gap. The melt's height is fixed by an assumed volume for each oxide, which the added thickness mostly repeats.", "note": "This is one small glass. Its step scatters from glass to glass by 0.6 to 1.2 V, depending on the layer, so only the mean of many is a prediction. A state's shares are as the DFT code divides it among the atoms, and another division would give other shares.", "zero_of_the_shifts": "The blank only adds HfO₂ to HfO₂, which should shift nothing, yet its vacuum step lies 0.26 ± 0.05 V from that of the stack with no layer, for an unknown cause. So the zero of these shifts is unsure by about that much, and those from the blank were mostly more negative than the measured ones.", "threshold_shift_of_all_cells_V": {"mean": -1.051, "standard_error": 0.075, "cells": 123, "mean_from_the_stack_with_no_layer": -0.787}, "r2SCAN": {"vacuum_step_hafnia_less_silica_eV": -1.346, "slab_gap_eV": 2.108, "highest_filled_state_shares": {"Si": 0.03, "O": 0.6, "Hf": 0.0, "Ag": 0.37, "Sr": 0.0}, "lowest_empty_state_shares": {"Si": 0.03, "O": 0.42, "Hf": 0.03, "Ag": 0.5, "Sr": 0.01}, "threshold_shift_V": -0.676, "largest_force_left_eV_per_angstrom": 0.612, "dopants": {"Ag": {"effective_coordination_number": 2.79, "oxygen_bond_angstrom": 2.301, "share_of_its_oxygens_on_Si": 0.69, "share_of_its_oxygens_on_Hf": 0.46}, "Sr": {"effective_coordination_number": 5.1, "oxygen_bond_angstrom": 2.551, "share_of_its_oxygens_on_Si": 0.3, "share_of_its_oxygens_on_Hf": 0.8}}, "Si_O_Si_bridges": 44, "oxygens_on_one_Si": 8, "O_O_bonds": 0}, "structure_from_the_learned_potentials": {"cell_angstrom": [10.5, 10.5, 29.0], "elements": "Si O Si O Si O Si Si O O O Si O Si O O O Si O O O O Si O Si O O O O Si O O O O O O Si Si Si Si Si O O O O O Si O O O O O O O O O Si O O O Si Si O O O Si O Si O O Si Si O O Hf Hf O O Hf O Hf O O O O Hf Hf O Hf O Hf O O Hf O O O O O Hf O Hf O O O O Hf O O O O Hf O O Hf O O Hf Hf O O Hf O Hf Hf O Hf O O O Hf O O O Hf O O O O O O Hf Hf O O Ag Sr Ag O Ag Sr Ag Ag Ag O O O", "tags": "0101000011111101111111011001100100101110100001111000001000010100110100101212211221211221122211122111212111112212111122111222121212212212221212221111111111111", "positions_angstrom": [[3.743, 9.258, 7.443], [5.133, 3.61, 11.078], [0.996, 9.025, 6.602], [3.07, 1.765, 10.605], [5.669, 6.847, 7.609], [3.729, 0.395, 7.657], [1.188, 6.043, 6.282], [9.689, 3.949, 6.051], [9.919, 9.375, 13.785], [1.975, 5.145, 14.977], [5.252, 3.85, 13.7], [7.724, 10.451, 9.625], [1.662, 7.122, 10.202], [1.786, 5.512, 10.618], [6.398, 7.084, 9.034], [8.163, 7.311, 13.74], [6.029, 8.166, 12.415], [7.263, 7.049, 12.391], [0.376, 4.806, 10.141], [8.443, 0.638, 10.933], [8.122, 7.385, 11.085], [0.033, 0.841, 15.555], [3.985, 4.706, 6.404], [6.534, 0.3, 12.68], [9.364, 0.221, 14.591], [5.349, 4.508, 5.478], [6.988, 3.467, 7.312], [7.316, 2.839, 12.201], [2.341, 0.795, 12.977], [10.188, 5.199, 8.717], [9.614, 4.097, 7.678], [1.813, 9.845, 10.632], [8.946, 6.193, 9.001], [3.477, 3.138, 6.642], [1.969, 5.523, 12.249], [4.702, 2.614, 8.724], [5.768, 9.666, 11.742], [9.637, 7.86, 14.315], [3.947, 3.122, 10.108], [4.295, 1.884, 7.339], [6.099, 3.915, 12.355], [2.595, 9.152, 6.294], [4.532, 5.652, 7.654], [8.241, 4.316, 5.346], [0.747, 9.041, 8.212], [2.922, 4.438, 10.042], [1.703, 6.18, 13.726], [8.335, 9.0, 9.052], [0.206, 6.794, 13.716], [8.18, 1.117, 6.307], [0.695, 7.567, 5.935], [9.844, 1.242, 8.317], [0.072, 10.287, 6.114], [0.232, 5.026, 5.465], [4.196, 9.959, 11.737], [2.716, 5.594, 5.879], [6.854, 4.629, 6.16], [5.634, 1.477, 6.527], [7.288, 1.22, 8.718], [6.312, 9.837, 10.249], [9.772, 1.103, 6.665], [7.832, 1.298, 12.29], [5.046, 8.304, 7.107], [3.22, 8.6, 8.836], [6.686, 5.514, 12.296], [7.964, 7.43, 9.464], [6.85, 6.189, 6.67], [1.759, 8.633, 9.501], [0.929, 5.877, 7.893], [10.278, 2.436, 5.867], [2.82, 0.338, 11.542], [7.044, 1.832, 7.222], [8.978, 1.302, 13.42], [2.909, 3.043, 21.642], [5.3, 1.134, 18.299], [1.66, 6.535, 23.228], [5.764, 4.79, 23.652], [9.704, 7.94, 15.911], [2.548, 10.005, 19.465], [0.514, 4.786, 23.654], [1.661, 3.037, 23.228], [9.403, 1.274, 20.062], [8.159, 3.037, 21.642], [6.527, 9.745, 18.486], [1.665, 4.748, 19.226], [9.572, 8.285, 22.124], [6.911, 3.038, 23.229], [4.133, 4.877, 20.016], [2.691, 2.96, 19.347], [0.516, 8.286, 23.648], [4.323, 8.289, 22.124], [5.438, 10.039, 21.838], [4.556, 5.082, 16.376], [5.234, 4.974, 18.318], [5.438, 1.442, 16.343], [0.516, 1.288, 23.651], [8.158, 6.54, 21.642], [1.499, 1.258, 19.453], [9.537, 6.51, 18.071], [5.107, 8.357, 18.222], [2.957, 4.791, 23.6], [8.224, 6.352, 19.472], [0.186, 6.534, 21.838], [1.608, 6.965, 17.163], [3.88, 6.622, 18.172], [4.008, 8.349, 19.993], [8.214, 10.197, 19.513], [8.971, 8.29, 19.917], [0.188, 3.038, 21.838], [2.907, 10.037, 21.64], [8.004, 10.401, 15.38], [9.573, 4.786, 22.125], [9.439, 2.695, 17.724], [6.981, 1.558, 19.32], [0.42, 1.169, 17.551], [1.355, 8.216, 19.563], [8.208, 1.291, 23.6], [1.659, 10.036, 23.225], [0.058, 8.27, 17.779], [4.773, 8.057, 16.216], [3.976, 10.084, 18.028], [9.573, 1.288, 22.124], [5.765, 1.288, 23.654], [6.909, 6.538, 23.227], [8.424, 3.005, 19.463], [2.958, 8.288, 23.599], [3.294, 6.632, 16.112], [2.957, 1.289, 23.593], [9.472, 10.076, 17.985], [8.205, 4.789, 23.597], [4.323, 4.789, 22.125], [9.352, 4.736, 20.063], [8.208, 8.288, 23.6], [8.157, 10.039, 21.643], [2.484, 6.521, 19.604], [5.437, 3.038, 21.84], [2.908, 6.538, 21.642], [5.766, 8.29, 23.651], [4.424, 3.059, 18.205], [0.184, 10.037, 21.838], [7.112, 4.439, 18.798], [4.325, 1.288, 22.122], [6.911, 10.038, 23.229], [5.437, 6.54, 21.837], [4.011, 1.242, 19.98], [4.607, 6.044, 13.567], [3.732, 3.01, 15.431], [5.208, 10.451, 14.761], [2.817, 7.336, 14.145], [1.07, 1.672, 9.355], [0.38, 4.727, 17.07], [6.938, 8.531, 15.739], [2.097, 10.061, 14.746], [7.68, 1.876, 16.469], [1.462, 9.875, 17.576], [6.426, 6.848, 18.645], [1.834, 2.658, 17.364]]}, "structure_after_r2SCAN": {"cell_angstrom": [10.5, 10.5, 29.0], "elements": "Si O Si O Si O Si Si O O O Si O Si O O O Si O O O O Si O Si O O O O Si O O O O O O Si Si Si Si Si O O O O O Si O O O O O O O O O Si O O O Si Si O O O Si O Si O O Si Si O O Hf Hf O O Hf O Hf O O O O Hf Hf O Hf O Hf O O Hf O O O O O Hf O Hf O O O O Hf O O O O Hf O O Hf O O Hf Hf O O Hf O Hf Hf O Hf O O O Hf O O O Hf O O O O O O Hf Hf O O Ag Sr Ag O Ag Sr Ag Ag Ag O O O", "tags": "0101000011111101111111011001100100101110100001111000001000010100110100101212211221211221122211122111212111112212111122111222121212212212221212221111111111111", "positions_angstrom": [[3.743, 9.258, 7.443], [4.934, 3.425, 11.17], [0.996, 9.025, 6.602], [2.948, 1.721, 10.541], [5.669, 6.847, 7.609], [3.729, 0.395, 7.657], [1.188, 6.043, 6.282], [9.689, 3.949, 6.051], [9.522, 9.071, 13.487], [1.399, 4.851, 14.686], [5.263, 3.667, 13.765], [7.672, 10.41, 9.593], [1.664, 7.076, 10.161], [1.781, 5.453, 10.518], [6.398, 7.084, 9.034], [7.8, 7.033, 13.682], [5.854, 8.131, 12.258], [6.997, 6.938, 12.266], [0.355, 4.755, 10.111], [8.373, 0.565, 10.913], [8.012, 7.308, 11.084], [-0.336, 0.306, 15.413], [3.985, 4.706, 6.404], [6.327, 0.32, 12.517], [8.971, -0.155, 14.428], [5.349, 4.508, 5.478], [6.988, 3.467, 7.312], [7.255, 2.817, 12.097], [2.326, 0.723, 12.955], [10.188, 5.199, 8.717], [9.614, 4.097, 7.678], [1.692, 9.785, 10.632], [8.946, 6.193, 9.001], [3.477, 3.138, 6.642], [1.939, 5.361, 12.126], [4.702, 2.614, 8.724], [5.652, 9.639, 11.614], [9.323, 7.54, 14.054], [3.86, 3.067, 10.061], [4.295, 1.884, 7.339], [5.977, 3.817, 12.346], [2.595, 9.152, 6.294], [4.532, 5.652, 7.654], [8.241, 4.316, 5.346], [0.747, 9.041, 8.212], [2.896, 4.398, 9.893], [1.304, 5.969, 13.485], [8.338, 8.974, 9.057], [-0.193, 6.527, 13.23], [8.18, 1.117, 6.307], [0.695, 7.567, 5.935], [9.844, 1.242, 8.317], [0.072, 10.287, 6.114], [0.232, 5.026, 5.465], [4.073, 9.903, 11.578], [2.716, 5.594, 5.879], [6.854, 4.629, 6.16], [5.634, 1.477, 6.527], [7.288, 1.22, 8.718], [6.229, 9.795, 10.125], [9.772, 1.103, 6.665], [7.664, 1.245, 12.214], [5.046, 8.304, 7.107], [3.22, 8.6, 8.836], [6.398, 5.429, 12.142], [7.954, 7.409, 9.466], [6.85, 6.189, 6.67], [1.743, 8.591, 9.482], [0.929, 5.877, 7.893], [10.278, 2.436, 5.867], [2.723, 0.297, 11.459], [7.044, 1.832, 7.222], [8.707, 1.123, 13.434], [2.187, 2.459, 21.314], [4.608, 0.564, 17.929], [0.938, 5.951, 22.9], [5.042, 4.206, 23.324], [9.615, 7.551, 15.608], [1.898, 9.432, 19.182], [-0.208, 4.202, 23.326], [0.939, 2.453, 22.9], [8.738, 0.71, 19.694], [7.437, 2.453, 21.314], [5.872, 9.182, 18.135], [0.931, 4.153, 19.005], [8.85, 7.701, 21.796], [6.189, 2.454, 22.9], [3.421, 4.253, 19.68], [2.032, 2.409, 19.041], [-0.206, 7.702, 23.32], [3.601, 7.705, 21.796], [4.716, 9.455, 21.51], [3.833, 4.558, 16.085], [4.549, 4.394, 18.009], [4.765, 0.839, 15.944], [-0.206, 0.704, 23.323], [7.436, 5.956, 21.313], [0.854, 0.706, 19.247], [8.729, 5.995, 17.614], [4.467, 7.79, 17.981], [2.235, 4.207, 23.272], [7.543, 5.771, 19.118], [-0.536, 5.95, 21.51], [0.946, 6.293, 17.17], [3.245, 6.067, 17.914], [3.336, 7.808, 19.69], [7.517, 9.643, 19.185], [8.335, 7.711, 19.556], [-0.533, 2.454, 21.51], [2.185, 9.453, 21.312], [7.588, 9.931, 15.096], [8.851, 4.202, 21.797], [8.724, 2.134, 17.394], [6.289, 0.975, 18.978], [-0.256, 0.628, 17.442], [0.656, 7.644, 19.378], [7.486, 0.707, 23.272], [0.938, 9.452, 22.897], [-0.628, 7.74, 17.636], [4.252, 7.438, 15.954], [3.313, 9.487, 17.678], [8.852, 0.704, 21.796], [5.043, 0.704, 23.325], [6.187, 5.954, 22.899], [7.704, 2.437, 19.124], [2.236, 7.704, 23.27], [2.55, 6.125, 15.947], [2.235, 0.705, 23.265], [8.753, 9.512, 17.666], [7.483, 4.205, 23.268], [3.601, 4.205, 21.797], [8.652, 4.163, 19.716], [7.486, 7.704, 23.272], [7.435, 9.455, 21.315], [1.754, 5.928, 19.268], [4.715, 2.454, 21.512], [2.186, 5.954, 21.313], [5.044, 7.706, 23.323], [3.781, 2.479, 17.863], [-0.538, 9.453, 21.51], [6.442, 3.868, 18.404], [3.603, 0.704, 21.794], [6.189, 9.454, 22.901], [4.715, 5.956, 21.509], [3.362, 0.647, 19.642], [4.997, 5.918, 14.376], [3.316, 2.533, 14.826], [4.013, 9.828, 14.514], [2.24, 7.142, 14.136], [1.062, 1.662, 9.305], [-0.339, 4.15, 16.8], [6.166, 8.422, 15.384], [1.381, 9.407, 14.044], [6.939, 1.428, 16.073], [0.759, 9.313, 17.466], [5.726, 6.264, 18.427], [1.119, 2.141, 17.176]]}, "run_times": ["melt and quench of 2 cells with the learned potential PET-MAD, 64 runs (157 atoms): 2,708 to 5,599 s each on 4 vCPUs (AMD EPYC, Intel Xeon).", "r²SCAN relaxation, 125 runs (157 atoms): 108 to 845 s each on 16 vCPUs (AMD EPYC, Intel Xeon).", "HSE06 single point, 4 runs (157 atoms): 424 to 968 s each on 16 vCPUs (AMD EPYC, Intel Xeon)."]}